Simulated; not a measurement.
{"formula": "Ca3WO6", "space_group": "R-3", "property": "point defect", "of": {"defect": "Ca on W's site", "site": ["W", "3b", 0, 0, 0.5]}, "method": {"name": "r²SCAN supercell at one k-point, searched from several starting structures in PBEsol, relaxed in VASP, given its energies by single points in our DFT code, corrected for its size, and set against HSE06's band edges", "program": "VASP 6.6.1 for the supercells' structures, with our DFT code for their energies, our DFT code for the band edges and the permittivity, and pydefect 0.10.1 for the correction", "known_error": "This sort of defect wasn't checked systematically, but donors' levels deeper than 0.1 eV were 0.4 eV from measured ones on average, and anion vacancies' 0.6 eV, and localised holes were up to 0.8 eV too deep; formation energies were 0.5 eV off for Schottky and Frenkel pairs, nearly all in halides, and a like calculation of neutral oxygen vacancies was 0.8 eV off. All those tests but the oxygen vacancies' had VASP's energies for the supercells, and not our DFT code's. The cells weren't relaxed again in our DFT code, which would usually change the energies only slightly. A capture's relaxation and emission peak are more sensitive to that."}, "notes": ["The remaining notes are on the crystal's structure and ground state.", "In a wide-gap oxide of Ti, V, Nb, Ta, Mo or W, the gap in r²SCAN is typically 0 to 15% below the measured edge of absorption, by our tests."], "caution": "Some of these results are doubtful; see the notes after them.", "structure": {"cell": {"a": 9.358, "c": 10.968}, "sites": [["Ca", "18f", 0.0415, 0.2697, 0.2057], ["W", "3a", 0, 0, 0], ["W", "3b", 0, 0, 0.5], ["O", "18f", 0.0261, 0.1773, 0.896], ["O", "18f", 0.0275, 0.1852, 0.4039]], "relaxed_in": "r²SCAN", "starting_structure": "a calculated one from the Alexandria database"}, "values": {"host_band_gap_eV": 4.88, "stable_charges": [0, -2, -3, -4], "further_charges_may_be_stable": true, "transition_levels": [{"charges": "0/-2", "above_valence_band_eV": 2.12, "below_conduction_band_eV": 2.75}, {"charges": "-2/-3", "above_valence_band_eV": null, "below_conduction_band_eV": null}, {"charges": "-3/-4", "above_valence_band_eV": 3.23, "below_conduction_band_eV": 1.64, "kind": "hole localised at the defect"}], "formation_energy_with_fermi_level_at_valence_band_top_eV": {"0": 6.27, "-1": 8.65, "-2": 10.51, "-3": 12.75, "-4": 15.98}, "formation_energy_with_fermi_level_in_mid_gap_eV": 5.44, "growth_for_these_energies": {"favours_the_defect": "most", "chemical_potentials_from_elements_at_0_K_eV": {"Ca": -5.34, "W": -8.06}, "in_equilibrium_with": ["O₂ gas at 1000 K and 1 bar", "solid CaO from the Materials Project"]}, "opposite_growth": {"chemical_potentials_from_elements_at_0_K_eV": {"Ca": -3.19, "W": 0.0}, "in_equilibrium_with": ["elemental W", "solid CaWO₄ from the Materials Project"], "adds_to_formation_energy_eV": 5.92}, "unpaired_electrons": {"0": 0, "-2": 2, "-3": 1, "-4": 0}, "capture_of_a_carrier": {"charge_before": -1, "captures": "electron", "zero_phonon_line_eV": 3.01, "relaxation_energy_eV": 0.56, "mean_phonon_energy_meV": 59, "huang_rhys_factor": null, "classical_barrier_to_nonradiative_capture_eV": null, "emission_peak_if_radiative_eV": 2.45, "emission_width_at_300_K_eV": 0.47}}, "ground_state": {"method": "r²SCAN", "program": "our DFT code", "energy_above_hull_meV_per_atom": 0, "magnetic_order": "none"}, "notes_on_the_results": {"notes": ["Charges from +4 to −4 were calculated, in a supercell of 80 atoms whose images lie 11.0 Å apart. There, at one mean-value k-point, away from Γ, VASP relaxed 43 defect structures with PBEsol, and then, with r²SCAN, the best at each charge that the defect held. A relaxation stops, often at its first step in the second functional, once it is predicted to gain under 4 meV more in the first or 8 meV in the second, and that gain is counted. One that runs out of steps may have up to 50 meV left. The size correction (after Kumagai and Oba) uses a static permittivity of 12.3 to 14.2 by axis. Of two sites it is on the one that is lowest at a charge of −4, by 0.33 eV in PBEsol. Its other charges were started only there, and on another site its levels may differ.", "Aligned by the mean electrostatic potential, HSE06's valence-band top lies 0.71 eV below r²SCAN's, and its conduction-band bottom 0.45 eV above r²SCAN's, whose gap is 3.71 eV with the supercell's settings. These values leave out spin–orbit coupling, which narrows the ground state's gap by 0.07 eV. Unless it is said below, a deep level stays put while those edges move, so its depth changes by that edge's shift.", "The formation energies and levels are from single points in our DFT code with r²SCAN, at the same k-point, on the structures that VASP relaxed: the perfect cell's and the defect's at charges of +4, +3, +2, +1, 0, −1, −2, −3 and −4, and also as the trapped hole distorts it. The elements' energies are our DFT code's too, as the chemical potentials are. The structures, the spins, the orbitals that decide which states count and the relaxation that follows a capture are VASP's. So are r²SCAN's own gap and band edges above, and the energy by which the perfect crystal traps a carrier, which therefore compares only roughly with the energies here.", "The level (0/−2) takes more than one electron at once (negative U), and there the charge −1 lies 0.25 eV higher. The level (−2/−3) isn't settled, since if the localised hole comes out too deep, it comes out too near the valence band. The crossing (−2/−4) doesn't depend on that, and lies 2.73 eV above the valence-band top. At the level (−3/−4) the hole is localised on a pair of O that were 3.04 Å apart. Its energy is taken from the orbital that it empties, in the distorted cell with that orbital filled, since r²SCAN would spread it out, and moves with the valence-band top from r²SCAN to HSE06.", "At a charge of −4, it has 6 O at 2.31 Å, where W had 6 O at 1.93 Å. At a charge of −2, with two unpaired electrons and 89% of the atoms' spin on six O, it has 6 O at 2.26 Å, where W had 6 O at 1.93 Å. At a charge of 0, it has 5 O at 2.15 to 2.33 Å, where W had 6 O at 1.93 Å (of which 1 O is now 2.81 Å away), and lies 0.3 Å off the site, and one O atom has moved 2.8 Å off its site, and two O have formed a bond of 1.47 Å. At a charge of +1, with one unpaired electron and 89% of the atoms' spin on two O, it has 5 O at 2.10 to 2.33 Å, where W had 6 O at 1.93 Å (of which 1 O is now 2.80 Å away), and lies 0.4 Å off the site, and one O atom has moved 2.8 Å off its site, and two O have formed a bond of 1.47 Å. At a charge of +3, with three unpaired electrons and 85% of the atoms' spin on four O, it has 6 O at 2.16 to 2.43 Å, where W had 6 O at 1.93 Å, and one O atom has moved 2.0 Å off its site, and two O have formed a bond of 1.42 Å. At a charge of −3 the defect has the localised hole. It is shared by two O, which close from 3.04 to 2.77 Å and hold 54% and 29% of its orbital.", "At a charge of −1 the defect can capture an electron from the conduction-band bottom, which frees 3.01 eV. The atoms then move, by 1.0 amu^½ Å in mass-weighted distance, and give 0.56 eV to phonons, so the emission peaks at 2.45 eV. Of that relaxation, 0.31 eV is the correction for the cell's size, mostly for the ions' polarisation beyond it. The motion and its forces are only those within the cell. By the forces that set off that motion, the phonons' mean energy is 59 meV. That makes the band 0.43 eV wide at half its height in the cold, and 0.47 eV at 300 K. The classical barrier to capture and the Huang–Rhys factor are too sensitive to the small forces that were left on the initial structure to be given. Any error in HSE06's gap passes into these energies. This capture is at the level (−1/−2), 1.87 eV above the valence-band top and 3.01 eV below the conduction-band bottom. That isn't among the levels above, since the state at a charge of −1 misses being stable by 0.25 eV where it comes nearest. In that state, with three unpaired electrons and 90% of the atoms' spin on six O, it has 6 O at 2.23 Å, where W had 6 O at 1.93 Å. Stiff modes rule the phonons' mean energy, so a Huang–Rhys factor made from it would be a lower bound. The electron is taken from its band's edge, though by this method it first traps itself in this crystal, by 0.63 eV, which would lower the zero-phonon line by as much. In our tests in GaN, this method's emission peaks were 0.15 to 0.9 eV too low.", "These further numbers aren't settled. A state at a charge of +2 isn't counted, since this method can't put a further, loosely held hole on the same footing as the trapped first one. If it is counted, then by r²SCAN's own states, at +4, +3, +2, +1, 0, −1, −2, −3 and −4, without the trapped one, the metastable (+3/+2) lies 0.86 eV above the valence-band top.", "At a charge of +3, but for the move of the valence-band top to HSE06's, holes are bound hardly more deeply than in the perfect crystal, if at all, and may lie on the host. So that charge isn't counted. At a charge of +1, but for the move of the valence-band top to HSE06's, holes are bound hardly more deeply than in the perfect crystal, if at all, and may lie on the host. So that charge isn't counted. By this method a hole also traps itself in the perfect crystal, by 0.87 eV, so no more than the rest of its depth binds it to the defect. Whether a charge more positive than 0 is stable isn't known, since that turns on an energy that this method can't give.", "These numbers aren't settled, and are only for information. With the Fermi level at the valence-band top, the formation energy came out at 4.80 eV at a charge of +3 and 5.03 eV at +1. Counted from the valence-band top, the runs put the level (+3/+1) at 0.11 eV, the level (+1/0) at 1.25 eV and the level (−2/−3) at 2.24 eV.", "O₂ is taken as no richer than at 1000 K and 1 bar, and all else is at 0 K. With the Fermi level less than 0.88 eV below the conduction-band bottom its energy is below zero, so it would form until it had pushed the Fermi level back.", "The size correction reaches 3.0 eV, so the energy at a charge of −4 is less sure. Each charge's spin was chosen at a k-point that splits degenerate levels, and in PBEsol unless another came close there, so a higher one may be the true one. This Ca has no valence electron left to give once the defect's charge is −4, so at 0 the further holes are on the host's atoms. Only the nearest neighbours are listed, so longer bonds may be left out. In such a compound of W, HSE06's gap may be too wide as well as too narrow, and the levels' depths err with it. The edges' error also passes into the formation energies of charged states, and of those with a shallow or localised carrier."]}, "run_times": {"this_property": ["Our DFT code, r²SCAN single point (20 atoms, 54 k-points): 12 s on 4 vCPUs (AMD EPYC).", "Our DFT code, HSE06 single point with band energies (20 atoms, 3×3×3 k-mesh, bands at 2 k-points): 48 s on 16 vCPUs (AMD EPYC).", "Our DFT code, r²SCAN single point with band energies (20 atoms, 81 k-points, bands at 4 k-points): 12 s on 4 vCPUs (AMD EPYC).", "Our DFT code, r²SCAN DFPT Γ-point phonons, permittivity and Born charges with their ground state (20 atoms, 54 k-points, further k-points of its own for the field's response): 42 s on 16 vCPUs (AMD EPYC).", "pydefect, finite-size charge corrections, 54 runs: 2 to 5 s each on 4 vCPUs, summing to 2.2 min.", "Our DFT code, r²SCAN single point, 11 runs (80 atoms, 1 k-point): from 44 s to 4.7 min (spin-polarised, charged cell) on 4 vCPUs (Intel Xeon), summing to 22 min.", "Our DFT code, r²SCAN single point with band energies (20 atoms, 81 k-points, bands at 14 k-points): 21 s on 4 vCPUs (Intel Xeon).", "Its runs, timed or not, include those on the perfect crystal, and any on an element, but not those behind its hull of competing phases."]}}